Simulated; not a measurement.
{"formula": "Ti2Te", "space_group": "C2/m", "property": "band gap", "method": {"name": "HSE06, without phonons or spin–orbit coupling", "program": "dft", "known_error": "In our tests HSE06 left no gap in two magnets that are measured to have one of about 1 eV or more."}, "notes": ["The calculation keeps the crystal's symmetry, so it could miss a gap that needs orbitals or charges to order, or atoms to pair.", "The remaining notes are on the crystal's structure and ground state.", "r²SCAN can give a metal moments that are too large, or that the real one lacks, and can choose the wrong order."], "caution": "The crystal's structure or ground state is in some doubt; see the notes after the results.", "structure": {"cell": {"a": 14.3, "b": 3.676, "c": 9.449, "beta": 91.25}, "sites": [["Ti", "4i", 0.082, 0, 0.4198], ["Ti", "4i", 0.2106, 0, 0.1309], ["Ti", "4i", 0.262, 0, 0.6058], ["Ti", "4i", 0.4053, 0, 0.3632], ["Te", "4i", 0.1469, 0, 0.8537], ["Te", "4i", 0.4257, 0, 0.8036]], "relaxed_in": "r²SCAN", "starting_structure": "a calculated one from the Open Quantum Materials Database"}, "values": {"band_gap_eV": 0.0, "sizes_of_the_largest_moments_within_atomic_spheres_μB": {"Ti": 0.99}}, "ground_state": {"method": "r²SCAN", "program": "dft", "energy_above_hull_meV_per_atom": 33, "band_gap_eV": 0.0, "band_gap_with_spin_orbit_eV": 0.0, "magnetic_order": "antiferromagnetic"}, "notes_on_the_results": {"notes": ["The remaining notes are on the crystal's structure and ground state.", "Learned potentials relaxed some other structures of this formula and put them higher, and DFT didn't calculate them, so one may still be lower."]}, "run_times": {"this_property": ["HSE06 single point with band energies (24 atoms, 36 k-points, bands at 9 k-points, spin-polarised): 9.8 h on 32 vCPUs (AMD EPYC).", "PBEsol+U single point, 7 runs (24 atoms, 6 k-points, spin-polarised): 24 to 69 s each on 4 vCPUs (AMD EPYC), summing to 5.3 min.", "PBEsol+U search for the lowest filling of the orbitals (24 atoms, 6 k-points, spin-polarised, light settings): 11 min on 4 vCPUs (AMD EPYC).", "PBEsol+U single point (24 atoms, 6 k-points, spin-polarised): 5.7 min on 4 vCPUs (AMD EPYC).", "HSE06 single point (24 atoms, 36 k-points, spin-polarised): 3.2 h on 32 vCPUs (AMD EPYC).", "Together these used 419 vCPU-hours."]}}